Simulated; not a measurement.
{"formula": "Sr3LaTa3O12", "space_group": "R3m", "property": "orbital make-up of the electronic states", "method": {"name": "r²SCAN, with Löwdin's projections of the states", "program": "our DFT code", "known_error": "In our tests on 61 crystals, our DFT code and VASP agreed within 0.05 eV on a centre and 1 point on a share nine times in ten, but another choice of orbitals often changes a share by 10 to 60% of itself, and typically moves a centre by 0.1 eV, or by 0.3 for an early metal's d and 0.7 for a metal's p."}, "notes": ["Our DFT code projects the states on free atoms' orbitals, made orthogonal by Löwdin's method, and our own script averages over energy, so counts and shares are approximate.", "A shell's centre is the mean energy of the middle 80% of its filled states, over all its element's atoms, and its marks are the means around their 10% and 90% points. Its count includes its share of the bonds, so a formally empty shell has one too.", "What a shell has below the lowest energy that is counted, as in the 2s bands of N, O and F, is left out, so its count can be short.", "Energies are from the valence-band top, and states are counted down to −12 eV. A shell may have gaps between its marks, so its centre is a mean and needn't be a level. Weight in a distant band can pull a mark far out, and the centre too.", "The shares of the highest filled and the lowest empty state are means over any states that are degenerate with them. Those within 0.3 eV can differ, since a flatter band nearby can outweigh that state.", "The rest of the states lies in shells that aren't named, such as most elements' outer s, or in no orbital, as between the atoms. Most metals' empty p shells aren't projected on, so their neighbours' counts and shares take in part of that weight.", "The empty d shell of Sr is projected on for the shares, and not for the counts.", "The d shells of Sr and La are wide enough to take in part of the neighbours' states, so their weight in the filled states can be too high.", "The f shell of La is empty in the free atom, so its count is mixed in from other states, and its weight in the filled states depends much on the projection.", "r²SCAN puts the empty f levels of La too low, so their share of the lowest empty states can be too high.", "These states are calculated without spin–orbit coupling, which would split Ta 5d.", "The remaining notes are on the crystal's structure and ground state.", "In a wide-gap oxide of Ti, V, Nb, Ta, Mo or W, the gap in r²SCAN is typically 0 to 15% below the measured edge of absorption, by our tests.", "With spin–orbit coupling a gap in r²SCAN is usually too narrow, so it needn't be nearer the real one than the gap without."], "structure": {"cell": {"a": 5.638, "c": 27.169}, "sites": [["Sr", "3a", 0, 0, 0], ["Sr", "3a", 0, 0, 0.1495], ["Sr", "3a", 0, 0, 0.5722], ["La", "3a", 0, 0, 0.4277], ["Ta", "3a", 0, 0, 0.2852], ["Ta", "3a", 0, 0, 0.7091], ["Ta", "3a", 0, 0, 0.8616], ["O", "9b", 0.1628, 0.8372, 0.4951], ["O", "9b", 0.1663, 0.8337, 0.9103], ["O", "9b", 0.1666, 0.8334, 0.3261], ["O", "9b", 0.1693, 0.8307, 0.7418]], "relaxed_in": "r²SCAN", "starting_structure": "a calculated one from the Materials Project"}, "values": {"filled_shells": {"La 5d": {"electrons_per_atom": 1.1, "centre_eV": -2.66, "lower_mark_eV": -4.1, "upper_mark_eV": -1.1}, "La 4f": {"electrons_per_atom": 0.2, "centre_eV": -1.74, "lower_mark_eV": -3.5, "upper_mark_eV": -0.6}, "Ta 5d": {"electrons_per_atom": 2.4, "centre_eV": -3.57, "lower_mark_eV": -4.9, "upper_mark_eV": -1.9}, "O 2p": {"electrons_per_atom": 5.0, "centre_eV": -2.07, "lower_mark_eV": -4.3, "upper_mark_eV": -0.5}}, "shares_within_0.3_eV_of_the_valence_band_top_percent": {"O 2p": 97, "Sr 4d": 1, "La 5d": 1, "the rest": 1}, "shares_within_0.3_eV_of_the_conduction_band_bottom_percent": {"Ta 5d": 65, "O 2p": 13, "La 4f": 11, "Sr 4d": 4, "La 5d": 4, "the rest": 3}, "shares_of_the_highest_filled_state_percent": {"O 2p": 99, "the rest": 1}, "shares_of_the_lowest_empty_state_percent": {"Ta 5d": 77, "O 2p": 10, "Sr 4d": 4, "La 5d": 3, "the rest": 6}}, "ground_state": {"method": "r²SCAN", "program": "our DFT code", "energy_above_hull_meV_per_atom": 33, "magnetic_order": "none"}, "run_times": {"this_property": ["Our DFT code, r²SCAN single point with density of states, 2 runs (19 atoms, 5×5×5 k-mesh, 12×12×12 k-mesh for the density of states): 57 to 65 s each on 16 vCPUs (AMD EPYC).", "Of these, the runs added for the analysis of the shells (methods run: r²SCAN) used 15 vCPU-minutes.", "Of these, the runs added for the analysis of the band edges (methods run: r²SCAN) used 17 vCPU-minutes.", "A calculation may also rest on runs that weren't added for it."]}}